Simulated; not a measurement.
{"formula": "HfV2Se6", "space_group": "C2/m", "property": "relaxed structure and formation energy", "method": {"name": "r²SCAN+rVV10", "program": "dft", "known_error": "On layered crystals in our tests, it missed measured formation enthalpies by 0.08 eV per atom and volumes by 1.9% on average. Its competing phases and elements may have used any of our builds. Put on one zero, their energies agreed within 0.13 meV per atom in nine of ten, but about one magnetic run in fifty ended in another state."}, "notes": ["A learned potential took the relaxation's first steps, and DFT finished it. No distortion of lower symmetry was looked for, except any that an order of spins or orbitals brings, so the crystal may be unstable against one.", "The values with spin–orbit coupling rest on a further run, with no atom moved and the spins started along c. All the others leave it out.", "The hull is built from a list of measured and predicted phases of these elements, in the same method. Most of those were relaxed by a learned potential and then loosely by DFT, which in a few left the potential's cell as it was.", "In our tests the cohesive energies of 22 transition metals missed by 0.4 eV per atom on average, and a compound carries its elements' errors in proportion.", "The states at the Fermi level are averaged over about 0.1 eV.", "A label such as Se1 counts that element's sites, in the structure's order.", "The formation energy is relative to hcp Hf, bcc V and trigonal Se.", "Our list of phases has no other structure of this formula, so none was compared.", "Without a U, r²SCAN+rVV10 can turn an insulating sulfide or selenide with moments into a metal, as r²SCAN did GaV₄S₈ in our tests, though most such metals had no gap in HSE06 either.", "r²SCAN+rVV10 can give a metal moments that are too large, or that the real one lacks, and can choose the wrong order."], "caution": "Some of these results are doubtful; see the notes after them.", "structure": {"cell": {"a": 16.188, "b": 3.511, "c": 7.558, "beta": 108.64}, "sites": [["Hf", "2a", 0, 0, 0], ["V", "4i", 0.3246, 0, 0.6554], ["Se", "4i", 0.1726, 0, 0.1024], ["Se", "4i", 0.1662, 0, 0.5768], ["Se", "4i", 0.4947, 0, 0.7394]], "relaxed_in": "r²SCAN+rVV10", "before_relaxation": {"source": "a calculated one from the Alexandria database", "space_group": "C2/m", "cell": {"a": 17.282, "b": 3.514, "c": 8.031, "beta": 113.62}, "sites": [["Hf", "2a", 0, 0, 0], ["V", "4i", 0.3246, 0, 0.6544], ["Se", "4i", 0.1675, 0, 0.1108], ["Se", "4i", 0.1716, 0, 0.5689], ["Se", "4i", 0.4887, 0, 0.746]]}}, "values": {"formation_energy_eV_per_atom": -1.04, "energy_above_hull_meV_per_atom": 50, "cohesive_energy_eV_per_atom": 4.68, "band_gap_eV": 0.0, "states_at_fermi_level_per_eV_per_atom": 0.27, "unenhanced_sommerfeld_coefficient_mJ_per_K2_per_mol_of_atoms": 0.65, "density_g_per_cm3": 6.15, "volume_Å3_per_atom": 22.61, "magnetic_order": "ferromagnetic", "kind_of_order_is_decided_in_this_method": false, "net_moment_μB_per_formula_unit": 2.21, "formation_energy_with_spin_orbit_eV_per_atom": -1.041, "band_gap_with_spin_orbit_eV": 0.0, "states_at_fermi_level_with_spin_orbit_per_eV_per_atom": 0.3, "dimensions_of_bonding": 2, "is_polar": false, "nearest_neighbours_Å": {"V–Se": 2.44, "Hf–Se": 2.62}, "neighbours": {"Hf": "6 Se (4 at 2.62 and 2 at 2.65 Å) and 2 Hf at 3.51 Å [HfSe₆ octahedron, angles 84 to 96°]", "V": "6 Se at 2.44 to 2.62 Å and 2 V at 3.29 Å [VSe₆ octahedron, angles 83 to 97°]", "Se1": "2 V at 2.53 Å and 1 Hf at 2.65 Å", "Se2": "3 V (1 at 2.44 and 2 at 2.52 Å)", "Se3": "2 Hf at 2.62 Å and 1 V at 2.62 Å"}, "shortest_distances_of_other_pairs_Å": {"Hf–V": 3.63}, "lowest_mixture_of_other_formulas": [{"formula": "V5Se8", "space_group": "C2/m", "share_of_atoms": 0.578, "formation_energy_eV_per_atom": -0.987, "structure_is_from": "the Materials Project"}, {"formula": "HfSe3", "space_group": "P2_1/m", "share_of_atoms": 0.356, "formation_energy_eV_per_atom": -1.173, "structure_is_from": "the Materials Project"}, {"formula": "HfSe2", "space_group": "P-3m1", "share_of_atoms": 0.067, "formation_energy_eV_per_atom": -1.545, "structure_is_from": "the Materials Project"}], "energy_above_that_mixture_meV_per_atom": 50}, "notes_on_the_results": {"notes": ["Through its 6 Se, Hf shares edges with 2 Hf and 4 V. Through its 6 Se, V shares edges with 2 Hf and 4 V.", "The strongest bonds, judged by their lengths, form layers, and the shortest contact between those is Se–Se at 3.68 Å.", "The magnetic order is undecided, since the lowest states are too close to rank with confidence.", "It has no gap, as the valence and conduction bands overlap, by at least 0.55 eV.", "With spin–orbit coupling it has no gap, as the valence and conduction bands, of both spins together, overlap by at least 0.47 eV. Without it there is none, as they overlap by at least 0.52 eV. The two overlaps come from different k-points, so a change in them needn't all be the coupling's."]}, "run_times": {"relaxation_and_ground_state": ["The learned potential PET-OMat, first guess at the structure, which DFT may not use (9 atoms): 7 s on 4 vCPUs (Intel Xeon).", "r²SCAN+rVV10 single point (9 atoms, 60 k-points, spin-polarised): 14 s on 4 vCPUs (AMD EPYC).", "r²SCAN+rVV10 single point, 24 runs (light settings): from 7 s (9 atoms, 240 k-points) to 90 s (36 atoms, 60 k-points, spin-polarised) on 16 vCPUs (AMD EPYC), summing to 11 min.", "r²SCAN+rVV10 relaxation, 7 runs (spin-polarised): from 16 s (9 atoms, 192 k-points, 2 steps) to 6.7 min (36 atoms, 140 k-points, 5 steps) on 16 vCPUs (AMD EPYC), summing to 13 min.", "r²SCAN+rVV10 single point with band energies, 3 runs (9 atoms, 450 k-points, spin-polarised): from 23 s (bands at 17 k-points) to 35 s (bands at 344 k-points) on 16 vCPUs (AMD EPYC), summing to 91 s.", "r²SCAN+rVV10 single point with density of states (9 atoms, 96 k-points, 768-point k-mesh for the density of states, spin-polarised): 16 s on 16 vCPUs (AMD EPYC).", "r²SCAN+rVV10+SOC single point with density of states (9 atoms, 96 k-points, 768-point k-mesh for the density of states): 59 s on 16 vCPUs (AMD EPYC).", "r²SCAN+rVV10+SOC single point with band energies (9 atoms, 96 k-points, bands at 16 k-points): 28 s on 16 vCPUs (AMD EPYC).", "Together these used 7.2 vCPU-hours."]}}